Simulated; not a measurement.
{"formula": "Ag7S2ClF2", "space_group": "Imm2", "property": "electric field gradients and quadrupole couplings", "method": {"name": "r²SCAN", "program": "dft", "known_error": "In our tests on 74 crystals, 83 quadrupole couplings of various elements lay typically 10% from the measured ones, and within 25% four times in five, though small ones can be far off."}, "notes": ["The gradients are for atoms at rest. Vzz is the tensor's principal value of largest size. A coupling is the size of eQVzz/h, for the isotope's tabulated quadrupole moment Q (Stone, IAEA, INDC(NDS)-0833, 2021). A site's number counts its element's sites in the structure's order.", "The remaining notes are on the crystal's structure and ground state.", "r²SCAN puts Cu's and Ag's filled d levels too high, so such a compound's gap is typically 0.6 to 1.1 eV too narrow, and can close."], "structure": {"cell": {"a": 4.796, "b": 18.727, "c": 4.818}, "sites": [["Ag", "2a", 0, 0, 0], ["Ag", "4d", 0, 0.1118, 0.491], ["Ag", "4d", 0, 0.2843, 0.9729], ["Ag", "4d", 0, 0.3887, 0.4453], ["S", "4d", 0, 0.1303, 0.9909], ["Cl", "2b", 0, 0.5, 0.9706], ["F", "4d", 0, 0.2499, 0.4808]], "relaxed_in": "r²SCAN", "starting_structure": "a calculated one from the Alexandria database"}, "values": {"sites": {"Ag1": {"Vzz_1e21_V_per_m2": -16.6, "asymmetry": 0.01}, "Ag2": {"Vzz_1e21_V_per_m2": -12.6, "asymmetry": 0.68}, "Ag3": {"Vzz_1e21_V_per_m2": 6.07, "asymmetry": 0.04}, "Ag4": {"Vzz_1e21_V_per_m2": -12.8, "asymmetry": 0.7}, "S": {"Vzz_1e21_V_per_m2": -2.92, "asymmetry": 0.18, "isotope": "33S", "quadrupole_coupling_size_MHz": 4.91, "highest_NQR_line_MHz": 2.47}, "Cl": {"Vzz_1e21_V_per_m2": 0.81, "asymmetry": 0.19, "Vzz_axis": "along b", "isotope": "35Cl", "quadrupole_coupling_size_MHz": 1.6, "highest_NQR_line_MHz": 0.804}, "F": {"Vzz_1e21_V_per_m2": -1.25, "asymmetry": 0.18}}}, "ground_state": {"method": "r²SCAN", "program": "dft", "energy_above_hull_meV_per_atom": 36, "magnetic_order": "none"}, "notes_on_the_results": {"notes": ["By Löwdin's projections, Cl's p orbital along the axis of Vzz holds 1.88 electrons, and the two across it 1.89 each on average. These counts move charge from anions to cations, so they compare only between sites with like neighbours, and to about 0.03 electron. In our tests an imbalance of under 0.2 electron followed the gradient poorly."]}, "run_times": {"this_property": ["r²SCAN single point with electric field gradients (12 atoms, 160 k-points): 26 s on 4 vCPUs (Intel Xeon).", "r²SCAN single point (12 atoms, 160 k-points): 39 s on 4 vCPUs (Intel Xeon).", "Together these used 4.3 vCPU-minutes."]}}